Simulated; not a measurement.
{"formula": "C12H8Ag3N3O7", "space_group": "P-1", "property": "Bader charges", "method": {"name": "r²SCAN+rVV10, with Bader's analysis of the density", "program": "our DFT code", "known_error": "In our tests on over 100 crystals, our DFT code's and VASP's mean charges of an element differed by 0.01 e in the median, and by about 0.3 e at most, in perchlorates, where our DFT code's match a calculation with all the electrons."}, "notes": ["Sites are numbered by element in the order of the structure's list, and are given only where an element's atoms differ by 0.05 e or more.", "A Bader charge is not an oxidation state: in a salt it's usually smaller, and in an alloy it also counts how the atoms share the space.", "Our own script averages the atoms' charges, and gives any maximum of the density on a bond between two like atoms of a non-metal or metalloid to those atoms.", "The remaining notes are on the crystal's structure and ground state.", "r²SCAN+rVV10 puts Cu's and Ag's filled d levels too high, so such a compound's gap is typically 0.6 to 1.1 eV too narrow, and can close."], "structure": {"cell": {"a": 7.91, "b": 10.168, "c": 10.408, "alpha": 64.44, "beta": 71.38, "gamma": 82.15}, "sites": [["Ag", "2i", 0.0117, 0.369, 0.4746], ["Ag", "2i", 0.2504, 0.1224, 0.5019], ["Ag", "2i", 0.3616, 0.3882, 0.5131], ["C", "2i", -0.0022, 0.0793, 0.2023], ["C", "2i", 0.0288, 0.8161, 0.0455], ["C", "2i", 0.0466, 0.2678, 0.7893], ["C", "2i", 0.0699, 0.1615, 0.0513], ["C", "2i", 0.1963, 0.8801, 0.986], ["C", "2i", 0.2285, 0.3609, 0.1887], ["C", "2i", 0.2414, 0.5356, 0.923], ["C", "2i", 0.2592, 0.9625, 0.8339], ["C", "2i", 0.3099, 0.4169, 0.0226], ["C", "2i", 0.33, 0.5847, 0.7723], ["C", "2i", 0.457, 0.5953, 0.1861], ["C", "2i", 0.462, 0.3502, 0.9657], ["O", "2i", 0.0569, 0.7152, 0.2866], ["O", "2i", 0.1023, 0.4339, 0.2357], ["O", "2i", 0.14, 0.8752, 0.4901], ["O", "2i", 0.2064, 0.3088, 0.7425], ["O", "2i", 0.2982, 0.2469, 0.2647], ["O", "2i", 0.3315, 0.7207, 0.4303], ["O", "2i", 0.4235, 0.9072, 0.4407], ["N", "2i", 0.1642, 0.9828, 0.7409], ["N", "2i", 0.2982, 0.8351, 0.4526], ["N", "2i", 0.4793, 0.5221, 0.7178], ["H", "2i", 0.0704, 0.0601, 0.2812], ["H", "2i", 0.1223, 0.5904, 0.9618], ["H", "2i", 0.2029, 0.2058, 1.0079], ["H", "2i", 0.274, 0.8692, 0.0588], ["H", "2i", 0.2795, 0.6775, 0.6931], ["H", "2i", 0.3364, 0.6434, 0.2335], ["H", "2i", 0.388, 1.0159, 0.7829], ["H", "2i", 0.4828, 0.7421, 0.9583]], "relaxed_in": "r²SCAN+rVV10", "starting_structure": "a measured one from the Crystallography Open Database"}, "values": {"mean_charges_e": {"Ag": 0.64, "C": 0.46, "O": -0.94, "N": -0.57, "H": 0.11}, "charges_of_unlike_sites_e": {"Ag1": 0.63, "Ag2": 0.67, "Ag3": 0.61, "C1": 0.52, "C2": -0.02, "C3": 1.75, "C4": -0.03, "C5": -0.02, "C6": 1.73, "C7": 0.0, "C8": 0.53, "C9": -0.03, "C10": 0.56, "C11": 0.52, "C12": -0.02, "O1": -1.21, "O2": -1.2, "O3": -0.56, "O4": -1.21, "O5": -1.22, "O6": -0.58, "O7": -0.57, "N1": -1.29, "N2": 0.86, "N3": -1.29, "H1": 0.13, "H2": 0.1, "H3": 0.1, "H4": 0.09, "H5": 0.09, "H6": 0.14, "H7": 0.12, "H8": 0.1}, "mean_basin_volumes_Å3": {"Ag": 19.3, "C": 9.1, "O": 14.9, "N": 10.3, "H": 5.5}}, "ground_state": {"method": "r²SCAN+rVV10", "program": "our DFT code", "energy_above_hull_meV_per_atom": 361, "magnetic_order": "none"}, "notes_on_the_results": {"notes": ["The basins leave out 3% of the cell, where the density is under 0.001 electrons per bohr³.", "The remaining notes are on the crystal's structure and ground state.", "Its volume ends 6% smaller than in the measured structure from which it began. The calculation leaves out thermal and zero-point expansion."]}, "run_times": {"this_property": ["Our DFT code, r²SCAN+rVV10 single point with Bader charges (66 atoms, 60 k-points): 57 s on 16 vCPUs (AMD EPYC)."]}}